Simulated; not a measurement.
{"formula": "YOF", "space_group": "P4/nmm", "property": "elastic stiffness", "method": {"name": "r²SCAN, from the stresses under strains of about 1% with the atoms relaxed, at 0 K", "program": "dft", "known_error": "In our tests of r²SCAN on semiconductors and insulators without moments, the bulk modulus was typically 6% from the measured one (167 crystals), and the shear modulus 4%, mostly too high (57)."}, "notes": ["The constants are the independent ones, in Voigt's notation, with x along a and y in the plane of a and b.", "The first three moduli are a polycrystal's, as Hill's means of Reuss's and Voigt's bounds, and they give the sound speeds and the Debye temperature. The hydrostatic bulk modulus is a single crystal's, in the limit of zero pressure. The minimum conductivity is Cahill's estimate of what vibrations alone would carry in the same solid fully disordered, at high temperature, and isn't the crystal's.", "An elastically stable crystal can still have unstable vibrations.", "The remaining notes are on the crystal's structure and ground state.", "A real form can lie above another if it is made at high pressure or temperature. DFT can also misrank two forms, as r²SCAN puts rutile above anatase, and hcp Co above bcc.", "The gap in r²SCAN is typically 20 to 30% too narrow, by our tests."], "structure": {"origin_choice": 2, "cell": {"a": 3.833, "c": 5.45}, "sites": [["Y", "2c", 0.25, 0.25, 0.2113], ["O", "2a", 0.75, 0.25, 0], ["F", "2b", 0.75, 0.25, 0.5]], "relaxed_in": "r²SCAN", "starting_structure": "a calculated one from the Materials Project"}, "values": {"bulk_modulus_GPa": 136, "shear_modulus_GPa": 56.9, "young_modulus_GPa": 150, "poisson_ratio": 0.32, "elastically_stable": true, "elastic_constants_GPa": {"C11": 212, "C12": 144, "C13": 64.4, "C33": 257, "C44": 36.3, "C66": 118}, "density_g_per_cm3": 5.14, "hydrostatic_bulk_modulus_GPa": 136, "bulk_modulus_bounds_GPa": [136, 136], "shear_modulus_bounds_GPa": [48.6, 65.2], "universal_anisotropy_index": 1.7, "bulk_over_shear_modulus": 2.39, "young_moduli_along_x_y_z_GPa": [112, 112, 234], "linear_compressibilities_along_x_y_z_per_TPa": [2.31, 2.31, 2.73], "longitudinal_sound_speed_km_per_s": 6.42, "transverse_sound_speed_km_per_s": 3.33, "mean_sound_speed_km_per_s": 3.73, "debye_temperature_K": 468, "minimum_lattice_thermal_conductivity_W_per_m_K": 1.3}, "measured": ["Measured on YOF (rhombohedral, R-3m): density 5.23 g/cm³ (powder, X-ray density, X-ray diffraction).", "Measured on YOF (phase not stated): density 5.18 g/cm³."], "ground_state": {"method": "r²SCAN", "program": "dft", "energy_above_hull_meV_per_atom": 17, "magnetic_order": "none"}, "notes_on_the_results": {"notes": ["The remaining notes are on the crystal's structure and ground state.", "The crystal lies 17 meV per atom above another structure of this formula, a measured one (COD 2106385) in space group R-3m."]}, "run_times": {"this_property": ["r²SCAN relaxation in a fixed cell for the elastic constants, 5 runs (6 atoms, 216 k-points): from 6 s (1 step) to 14 s (5 steps) on 4 vCPUs (AMD EPYC), summing to 51 s."]}}